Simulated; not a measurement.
{"formula": "LaPtAg2", "space_group": "Cmcm", "property": "electric field gradients and quadrupole couplings", "method": {"name": "r²SCAN", "program": "dft", "known_error": "These runs use's own PAW data, which differ from the ground state's."}, "notes": ["The gradients are for atoms at rest. Vzz is the tensor's principal value of largest size. A coupling is the size of eQVzz/h, for the isotope's tabulated quadrupole moment Q (Stone, IAEA, INDC(NDS)-0833, 2021).", "Spin–orbit coupling is left out, which can move the gradients at and beside Pt. In our tests it moved some heavy elements' by next to nothing, and Bi's in Bi₂Se₃ by over half.", "We haven't compared a gradient at Pt with measurement, so the known error doesn't cover it."], "caution": "Some of these results are doubtful; see the notes after them.", "structure": {"cell": {"a": 4.465, "b": 9.999, "c": 7.792}, "sites": [["La", "4c", 0, 0.0768, 0.25], ["Pt", "4c", 0, 0.786, 0.25], ["Ag", "8f", 0, 0.3656, 0.0557]], "relaxed_in": "r²SCAN", "starting_structure": "a calculated one from the Alexandria database"}, "values": {"sites": {"La": {"Vzz_1e21_V_per_m2": 8.24, "asymmetry": 0.36, "isotope": "139La", "quadrupole_coupling_size_MHz": 41.0, "highest_NQR_line_MHz": 8.68}, "Pt": {"Vzz_1e21_V_per_m2": 29.9, "asymmetry": 0.31, "Vzz_axis": "along b (towards a neighbouring La)"}, "Ag": {"Vzz_1e21_V_per_m2": -1.67, "asymmetry": 0.83}}}, "ground_state": {"method": "r²SCAN", "program": "dft", "energy_above_hull_meV_per_atom": 77, "magnetic_order": "none"}, "notes_on_the_results": {"notes": ["By Löwdin's projections in the DFT code, Pt's d orbitals hold 9.17 electrons, and dxy + dx²−y² − (dxz + dyz)/2 − dz² is +0.09, with z along the axis of Vzz. These counts move charge from anions to cations, so they compare only between sites with like neighbours, and to about 0.03 electron. A positive imbalance makes Vzz more positive, but uneven p orbitals, which aren't counted, often outweigh it.", "The gradient at Pt is what is left of large parts that cancel.", "At La and Ag, a coarser mesh of k-points may change the gradient by up to a quarter, or by 0.04 × 10²¹ V/m² where it is small.", "Where the asymmetry is near 1, Vzz's sign and axis say little."]}, "run_times": {"this_property": ["r²SCAN single point with electric field gradients (8 atoms, 2,520 k-points): 90 s on 4 vCPUs (Intel Xeon).", "r²SCAN single point with electric field gradients on a coarser k-mesh as a check (8 atoms, 1,024 k-points): 90 s on 4 vCPUs (Intel Xeon).", "r²SCAN single point (8 atoms, 540 k-points): 31 s on 4 vCPUs (Intel Xeon).", "Together these used 14 vCPU-minutes."]}}